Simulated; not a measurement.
{"formula": "CoCrO4", "space_group": "Pnma", "property": "magnetic ordering temperature, exchange couplings and magnons", "method": {"name": "r²SCAN+U (U = 2.3 eV on Co and 1 eV on Cr) fit to collinear orders' energies, with a classical Monte Carlo", "program": "The DFT code and UppASD 6.0.2", "known_error": "On oxides and fluorides with a U it was mostly too low, and came within a quarter of the measured ordering temperature for 7 of 9 in our first test but only 1 of 11 in a second, where it gave 0.1 to 2 times the measured one, and it was far too high for a ferromagnetic iodide."}, "notes": ["The couplings are from the energies of collinear orders, with the relaxed crystal held. 15 runs were made, in cells of up to 48 atoms. The k-meshes have 16 to 36 points.", "The magnons are from linear spin-wave theory without anisotropy.", "The Curie–Weiss temperature is much rougher than an ordering temperature, and can have the wrong sign where couplings compete.", "A coupling's neighbours are the number of such pairs that an atom of its first site has, on average.", "With the same couplings, quantum spins S would have mean-field and Curie–Weiss temperatures (S + 1)/S times as large as these classical ones.", "With a U the couplings and magnons may still be too strong. Classical spins order too low, which can hide that in the temperature.", "The remaining notes are on the crystal's structure and ground state.", "In our tests on oxides, the gap in r²SCAN with a U missed measured ones by 0.5 eV on average, and was about as often too wide as too narrow.", "r²SCAN+U can choose the wrong magnetic order, or give one to a crystal that really has none."], "structure": {"cell": {"a": 10.203, "b": 5.98, "c": 4.904}, "sites": [["Co", "4c", 0.2227, 0.25, 0.0653], ["Cr", "4c", 0.4088, 0.25, 0.6271], ["O", "4c", 0.0668, 0.25, 0.8202], ["O", "4c", 0.384, 0.25, 0.3023], ["O", "8d", 0.1651, 0.5297, 0.2697]], "relaxed_in": "r²SCAN+U (U = 2.3 eV on Co and 1 eV on Cr)", "starting_structure": "a calculated one from the Materials Project"}, "values": {"neel_temperature_K": 45, "mean_field_temperature_K": 70, "curie_weiss_temperature_K": -85, "model_keeps_the_order": true, "magnon_bandwidth_meV": 13, "fastest_magnon_speed_km_per_s": 5.5, "slowest_magnon_speed_km_per_s": 2.9, "mean_spins_with_what_they_induce_μB": {"Co": 3.0}, "chief_couplings": [{"pair": "Co–Co", "distance_Å": 3.91, "neighbours": 4, "spins": "opposed", "J_meV": -3.91}, {"pair": "Co–Co", "distance_Å": 4.9, "neighbours": 2, "spins": "parallel", "J_meV": -0.13}, {"pair": "Co–Co", "distance_Å": 5.41, "neighbours": 2, "spins": "opposed", "J_meV": -2.2}, {"pair": "Co–Co", "distance_Å": 5.48, "neighbours": 2, "spins": "parallel", "J_meV": -1.16}, {"pair": "Co–Co", "distance_Å": 5.98, "neighbours": 2, "spins": "parallel", "J_meV": 0.42}, {"pair": "Co–Co", "distance_Å": 6.43, "neighbours": 2, "spins": "parallel", "J_meV": -0.05}]}, "measured": ["Measured on CoCrO4 (phase not stated): Néel temperature 14 K."], "ground_state": {"method": "r²SCAN+U", "program": "dft", "energy_above_hull_meV_per_atom": 63, "magnetic_order": "antiferromagnetic"}, "notes_on_the_results": {"notes": ["They are fitted to E = −Σ J e·e over pairs of unit vectors, so a positive J favours parallel spins. There are 7 couplings, out to 6.4 Å, which take in those of longer bonds. Of the couplings, 1 is too small to tell from none, and taken as none. The fit misses the energies by 0.03 meV per spin, where those energies span 20 meV per spin.", "All of one atom's couplings add up to: Co +18.2 meV. In such a sum each counts as positive where it favours this order. In the model, parallel spins lie 20 meV per spin above this order, with the structure held.", "In the model this order is stable against every small turn, so no spiral, canting or other order lies lower.", "The remaining notes are on the crystal's structure and ground state.", "The crystal lies 63 meV per atom above another structure of this formula, a measured one (COD 1008104) in space group Cmcm."]}, "run_times": {"this_property": ["r²SCAN+U single point, 4 runs (24 atoms, 36 k-points, spin-polarised): 40 to 53 s each on 4 vCPUs (Intel Xeon), summing to 3.1 min.", "r²SCAN+U single point, 11 runs (48 atoms, 16 k-points, spin-polarised): 14 to 53 s each on 16 vCPUs, summing to 7.0 min.", "UppASD, classical Heisenberg Monte Carlo temperature scan with the model's ground state and spin waves (4 spins and 28 couplings per cell, supercells of some thousands of spins): 19 s on 16 vCPUs (AMD EPYC).", "Together these used 2.1 vCPU-hours."]}}